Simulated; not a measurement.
{"formula": "SnSeS", "space_group": "C2/m", "property": "one free layer's structure and bands, and the energy to peel it off the crystal", "method": {"name": "r²SCAN+rVV10, with HSE06 for the gap that is marked so", "program": "dft", "known_error": "In our tests its exfoliation energies lay within the wide scatter of measurements for three crystals and 35% under the one measurement for a fourth, the gaps of 11 monolayers were on average a fifth narrower than tunnelling spectra give on a substrate (which itself narrows them), and the ionisation energies of three dichalcogenides were within 0.15 eV of the usual values on a substrate, so that with the narrow gaps their affinities came out 0.4 to 0.6 eV too large, while wide-gap BN's ionisation energy was 1.5 eV too small. Those tests were all without HSE06."}, "notes": ["X lies along the layer's a, and Y along its b.", "The layer's other figures leave out spin–orbit coupling.", "The shortest contact between the crystal's layers is Se–Se.", "The layer was relaxed with about 14 Å of vacuum between its images, keeping its symmetry, and wasn't tested for distortions or unstable vibrations. Its cell is converged to about 0.3% by its stress, with any steps made between relaxations in fixed cells.", "The space group and the ground state are the bulk crystal's, as are the sizes of the errors in the later notes, though their warnings about the method hold for the layer too."], "caution": "Some of these results are doubtful; see the notes after them.", "structure": {"free_layer": {"layer_group_in_its_standard_setting": "p2_1/m11", "cell": {"a": 3.739, "b": 6.462, "gamma": 90.0}, "columns": ["element", "x", "y", "height_Å"], "atoms": [["Sn", 0.75, 0.2534, -0.001], ["Sn", 0.25, 0.7466, 0.001], ["Se", 0.75, 0.9169, -1.6], ["Se", 0.25, 0.0831, 1.6], ["S", 0.25, 0.417, -1.442], ["S", 0.75, 0.583, 1.442]], "relaxed_in": "r²SCAN+rVV10"}, "bulk_crystal": {"cell": {"a": 12.623, "b": 3.747, "c": 6.472, "beta": 100.68}, "sites": [["Sn", "4i", 0.2507, 0, 0.2469], ["Se", "4i", 0.3785, 0, 0.6308], ["S", "4i", 0.1337, 0, 0.876]], "relaxed_in": "r²SCAN+rVV10", "starting_structure": "a calculated one from the Alexandria database"}}, "values": {"exfoliation_energy_meV_per_Å2": 15.4, "exfoliation_energy_meV_per_atom": 62, "exfoliation_energy_from_a_better_stacking_meV_per_Å2": 16.3, "layer_band_gap_eV": 1.28, "layer_gap_is_direct": false, "layer_least_direct_gap_eV": 1.45, "layer_valence_top_at": "Y", "layer_conduction_bottom_at": "Γ", "layer_band_gap_hse06_eV": 1.71, "layer_band_gap_with_spin_orbit_eV": 1.28, "layer_ionisation_energy_eV": 6.49, "layer_electron_affinity_eV": 5.2, "layer_magnetic_order": "none", "layer_thickness_between_outermost_nuclei_Å": 3.2, "layer_strain_when_freed_percent": -0.2, "layer_spacing_in_the_crystal_Å": 6.2, "shortest_contact_between_layers_Å": 3.77}, "ground_state": {"method": "r²SCAN+rVV10", "program": "dft", "energy_above_hull_meV_per_atom": 9, "magnetic_order": "none"}, "notes_on_the_results": {"notes": ["By an estimate from runs of rigid layers, the crystal would gain 0.9 meV/Å² by sliding its layers to another stacking.", "Where the edges lie is less sure than the gap, since other valleys may come close.", "In HSE06, by the DFT code, at the same positions and without spin–orbit coupling, the layer's gap is 1.71 eV, indirect by 0.18 eV. The crystal's gap in HSE06 is 1.19 eV.", "In the DFT code's r²SCAN+rVV10, the layer's gap is 1.28 eV with spin–orbit coupling and 1.28 eV without.", "The remaining notes are on the crystal's structure and ground state.", "At its size, the gap in r²SCAN+rVV10 is typically 20 to 40% too narrow, by our tests, and can be under half the real one."]}, "run_times": {"this_property": ["r²SCAN+rVV10 single point, 11 runs (6 atoms): from 7 s (16 k-points, cell with vacuum) to 26 s (270 k-points) on 4 vCPUs (AMD EPYC), summing to 3.1 min.", "r²SCAN+rVV10 single point (6 atoms, 270 k-points): 9 s on 16 vCPUs (AMD EPYC).", "r²SCAN+rVV10 relaxation in a fixed cell, 4 runs (6 atoms, 45 k-points, cell with vacuum): from 8 s (5 steps) to 11 s (4 steps) on 16 vCPUs (AMD EPYC), summing to 35 s.", "r²SCAN+rVV10 single point with band energies, 4 runs (6 atoms, 24 k-points, cell with vacuum): from 7 s to 11 s (both of those: bands at 58 k-points) on 16 vCPUs (AMD EPYC), summing to 38 s.", "r²SCAN+rVV10 single point with band energies, 8 runs (6 atoms, 24 k-points, cell with vacuum): from 10 s (bands at 20 k-points) to 19 s (bands at 40 k-points) on 4 vCPUs (AMD EPYC), summing to 1.9 min.", "HSE06 single point with band energies (6 atoms, 50 k-points, bands at 7 k-points): 28 s on 32 vCPUs (AMD EPYC).", "HSE06 single point with band energies (6 atoms, 120 k-points, bands at 3 k-points): 25 s on 16 vCPUs (AMD EPYC).", "r²SCAN+rVV10+SOC single point with band energies (6 atoms, 16 k-points, bands at 14 k-points, cell with vacuum): 15 s on 16 vCPUs (AMD EPYC).", "Together these used 67 vCPU-minutes."]}}